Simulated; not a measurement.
{"formula": "Cr2TiTe4", "space_group": "C2/m", "property": "surface energy and work function", "of": {"face": "(0 0 1)", "terminations": ["Cr, with Te at 1.07 Å beneath it as cut", "Te, with Ti at 0.19 Å beneath it as cut"]}, "method": {"name": "r²SCAN+rVV10 on a slab", "program": "dft", "known_error": "In our r²SCAN tests on four faces of Fe and Ni, work functions were 0.25 to 1.0 eV too low, and Fe's mean surface energy matched measurement; other magnets' are untested."}, "notes": ["The slab was started in the crystal's magnetic order, and no other was tried at the face.", "The surface stress is rough: in our test on one face of a metal, it went from 0.8 to 1.9 N/m with the mesh and the thickness.", "The moments are sizes, for each element's outermost atoms, however deep those lie. Each is within a sphere whose radius is about 0.4 of its atom's shortest bond, so a change in that bond at the face changes the value by that alone.", "The cut breaks 10.6 Cr–Te (2.80 to 2.84 Å), 3.5 Cr–Ti (3.28 Å) and 3.5 Ti–Te (2.79 Å) bonds per nm², for the two new faces together.", "The slab's two sides differ, so its energy and stress are their means, and any pair of numbers is in the order of the terminations.", "The slab is bare and stoichiometric. A learned potential (PET-OMat) chose its cut and starting positions, from which r²SCAN+rVV10 relaxed it, with its middle held. A reconstruction may have been missed, and no other thickness was tried.", "The values leave out spin–orbit coupling.", "The remaining notes are on the crystal's structure and ground state.", "r²SCAN+rVV10 can give a metal moments that are too large, or that the real one lacks, and can choose the wrong order."], "values": {"mean_surface_energy_J_per_m2": 0.86, "work_function_eV": [4.03, 4.84], "mean_tensile_surface_stress_averaged_over_directions_N_per_m": 0.5, "outer_atoms_move_out_from_slab_middle_A": [{"Cr": -0.39}, {"Te": 0.13}], "moment_within_spheres_of_topmost_atoms_μB": [{"Cr": 3.68, "Ti": 1.15}, {"Cr": 3.48, "Ti": 0.69}], "their_moment_within_spheres_in_the_crystal_μB": [{"Cr": 3.38, "Ti": 1.17}, {"Cr": 3.38, "Ti": 1.17}]}, "structure": {"cell": {"a": 14.369, "b": 3.937, "c": 7.02, "beta": 118.48}, "sites": [["Cr", "4i", 0.2594, 0, 0.2761], ["Ti", "2a", 0, 0, 0], ["Te", "4i", 0.1235, 0, 0.45], ["Te", "4i", 0.3667, 0, 0.0315]], "relaxed_in": "r²SCAN+rVV10", "starting_structure": "a calculated one from the Materials Project", "slab": {"atoms": 14, "thickness_A": 12.3, "surface_cell": {"a": 3.94, "b": 7.45, "gamma": 74.7}}}, "ground_state": {"method": "r²SCAN+rVV10", "program": "dft", "energy_above_hull_meV_per_atom": 0, "magnetic_order": "ferromagnetic"}, "notes_on_the_results": {"notes": ["Another cut of this face gives 0.94 J/m², as the mean of its two sides.", "The remaining notes are on the crystal's structure and ground state.", "An estimate puts this formula's other structure higher. It rests on a stored DFT result in the DFT code's r²SCAN, shifted by a fit to the scale of the DFT code's r²SCAN+rVV10. Only the shift depends on a structure that a learned potential relaxed."]}, "run_times": {"this_property": ["The learned potential PET-OMat, first guess at the structure, which DFT may not use (7 atoms): 8 s on 4 vCPUs (Intel Xeon).", "The learned potential PET-OMat, screening and relaxations of candidate slabs, 3 runs (at most 96 atoms): from 35 s (1 face) to 3.4 min (15 faces) on 16 vCPUs, summing to 4.6 min.", "r²SCAN+rVV10 relaxation in a fixed cell, 5 runs (spin-polarised, cell with vacuum): from 38 s (14 atoms, 50 k-points, 4 steps) to 3.3 min (28 atoms, 25 k-points, 5 steps) on 16 vCPUs (AMD EPYC), summing to 9.6 min.", "r²SCAN+rVV10 single point, 10 runs (spin-polarised): from 62 s (14 atoms, 112 k-points, cell with vacuum) to 3.2 min (28 atoms, 56 k-points, cell with vacuum) on 16 vCPUs (AMD EPYC), summing to 17 min.", "r²SCAN+rVV10 single point with band energies (28 atoms, 56 k-points, bands at 16 k-points, spin-polarised, cell with vacuum): 2.0 min on 16 vCPUs (AMD EPYC).", "Together these used 8.8 vCPU-hours.", "These runs were for 5 cuts of its faces together."]}}